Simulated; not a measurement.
{"formula": "C17H15N3O4S", "space_group": "P-1", "property": "relaxed structure and formation energy", "method": {"name": "r²SCAN+rVV10", "program": "dft", "known_error": "On molecular and organic crystals with hydrogen in our tests, none with a Hubbard U, it put 14 formation energies 0.1 eV per atom below their measured enthalpies, and made volumes 5% too small, on average. Its competing phases and elements may have used any of our builds. Put on one zero, their energies agreed within 0.13 meV per atom in nine of ten, but about one magnetic run in fifty ended in another state."}, "notes": ["DFT took every step of the relaxation. No distortion of lower symmetry was looked for, except any that an order of spins or orbitals brings, so the crystal may be unstable against one.", "The hull is built from a list of measured and predicted phases of these elements, in the same method. Most of those were relaxed by a learned potential and then loosely by DFT, which in a few left the potential's cell as it was.", "The formation energy leaves out zero-point energy, which matters with so much hydrogen.", "The cohesive energy is relative to free atoms, and not to free molecules.", "An organic compound can lie far above the hull and still keep, since its bonds change only over high barriers.", "The groups are judged by their atoms' distances, and leave out bonds to metals.", "A label such as C1 counts that element's sites, in the structure's order.", "The formation energy is relative to graphite, H₂ molecules, O₂ molecules, N₂ molecules and orthorhombic S₈.", "Our list of phases has no other structure of this formula, so none was compared.", "In a crystal of molecules, the gap in r²SCAN+rVV10 was typically 35 to 45% narrower than by G₀W₀ in our tests."], "structure": {"cell": {"a": 7.159, "b": 9.186, "c": 12.96, "alpha": 67.66, "beta": 85.75, "gamma": 73.79}, "sites": [["C", "2i", 0.0143, 0.2734, 0.2995], ["C", "2i", 0.0929, 0.1124, 0.3527], ["C", "2i", 0.0783, 0.6198, 0.643], ["C", "2i", 0.185, 0, 0.2951], ["C", "2i", 0.2084, 0.3857, 0.6145], ["C", "2i", 0.2077, 0.7996, 0.9095], ["C", "2i", 0.2216, 0.5253, 0.5205], ["C", "2i", 0.2678, 0.3507, 0.9862], ["C", "2i", 0.2791, 0.2278, 0.6157], ["C", "2i", 0.2791, 0.288, 0.9029], ["C", "2i", 0.3124, 0.5082, 0.4256], ["C", "2i", 0.3692, 0.2118, 0.521], ["C", "2i", 0.3862, 0.3494, 0.4293], ["C", "2i", 0.3794, 0.8345, 0.058], ["C", "2i", 0.3865, 0.7719, 0.9745], ["C", "2i", 0.4346, 0.3198, 0.0474], ["C", "2i", 0.4548, 0.1936, 0.8809], ["H", "2i", 0.0911, 0.0599, 0.4432], ["H", "2i", 0.0224, 0.3278, 0.2099], ["H", "2i", 0.1035, 0.9101, 0.3084], ["H", "2i", 0.0794, 0.872, 0.9357], ["H", "2i", 0.1303, 0.4222, 1.0033], ["H", "2i", 0.1931, 0.0658, 0.2056], ["H", "2i", 0.2243, 0.8611, 0.8202], ["H", "2i", 0.185, 0.682, 0.9205], ["H", "2i", 0.2649, 0.121, 0.686], ["H", "2i", 0.3314, 0.9297, 0.3307], ["H", "2i", 0.2413, 0.9056, 0.0756], ["H", "2i", 0.3274, 0.6122, 0.3528], ["H", "2i", 0.4274, 0.0916, 0.5186], ["H", "2i", 0.427, 0.3693, 0.1118], ["H", "2i", 0.4622, 0.1426, 0.8173], ["O", "2i", 0.0534, 0.183, 0.8153], ["O", "2i", 0.0922, 0.57, 0.1395], ["O", "2i", 0.4582, 0.8161, 0.6654], ["O", "2i", 0.4779, 0.5575, 0.7422], ["N", "2i", 0.1145, 0.4475, 0.6928], ["N", "2i", 0.1403, 0.6659, 0.541], ["N", "2i", 0.49, 0.3236, 0.3341], ["S", "2i", 0.0689, 0.3296, 0.8248]], "relaxed_in": "r²SCAN+rVV10", "before_relaxation": {"source": "a measured one from the Crystallography Open Database", "space_group": "P-1", "cell": {"a": 7.421, "b": 9.629, "c": 13.144, "alpha": 68.96, "beta": 85.27, "gamma": 71.98}, "sites": [["C", "2i", 0.015, 0.2761, 0.3036], ["C", "2i", 0.0619, 0.1281, 0.3469], ["C", "2i", 0.0811, 0.6144, 0.6428], ["C", "2i", 0.1632, 0.0106, 0.2974], ["C", "2i", 0.2081, 0.3869, 0.6112], ["C", "2i", 0.2257, 0.8089, 0.9179], ["C", "2i", 0.2267, 0.5165, 0.5243], ["C", "2i", 0.2696, 0.3654, 0.9693], ["C", "2i", 0.2753, 0.2375, 0.6103], ["C", "2i", 0.2751, 0.3005, 0.8911], ["C", "2i", 0.3176, 0.4984, 0.4292], ["C", "2i", 0.3674, 0.2186, 0.5173], ["C", "2i", 0.3867, 0.3477, 0.4317], ["C", "2i", 0.3982, 0.8332, 0.065], ["C", "2i", 0.4006, 0.7708, 0.9847], ["C", "2i", 0.4287, 0.3283, 0.0312], ["C", "2i", 0.4444, 0.1989, 0.8747], ["H", "2i", 0.0282, 0.0887, 0.419], ["H", "2i", 0.045, 0.3177, 0.231], ["H", "2i", 0.0825, 0.9506, 0.2952], ["H", "2i", 0.1162, 0.8242, 0.9616], ["H", "2i", 0.1575, 0.4349, 0.9802], ["H", "2i", 0.1967, 0.0624, 0.2245], ["H", "2i", 0.215, 0.9025, 0.8559], ["H", "2i", 0.234, 0.7244, 0.8935], ["H", "2i", 0.2599, 0.1529, 0.6691], ["H", "2i", 0.2761, 0.9425, 0.3402], ["H", "2i", 0.2849, 0.8993, 0.078], ["H", "2i", 0.3297, 0.5827, 0.3691], ["H", "2i", 0.4156, 0.1196, 0.5129], ["H", "2i", 0.4217, 0.3706, 0.0854], ["H", "2i", 0.4499, 0.1531, 0.8226], ["O", "2i", 0.0537, 0.2055, 0.807], ["O", "2i", 0.0851, 0.5597, 0.1466], ["O", "2i", 0.4597, 0.8131, 0.6657], ["O", "2i", 0.4832, 0.5678, 0.7381], ["N", "2i", 0.1117, 0.4512, 0.6883], ["N", "2i", 0.1485, 0.6549, 0.5438], ["N", "2i", 0.4887, 0.319, 0.3354], ["S", "2i", 0.0697, 0.3429, 0.8162]]}}, "values": {"formation_energy_eV_per_atom": -0.107, "energy_above_hull_meV_per_atom": 319, "cohesive_energy_eV_per_atom": 4.98, "band_gap_eV": 2.18, "gap_is_direct": false, "least_direct_gap_eV": 2.21, "density_g_per_cm3": 1.57, "volume_Å3_per_atom": 9.46, "magnetic_order": "none", "covalent_groups_of_non_metals_per_formula_unit": {"C17H15N3O4S": 1}, "dimensions_of_bonding": 0, "is_polar": false, "nearest_neighbours_Å": {"C–H": 1.08, "O–N": 1.23, "C–N": 1.31, "C–C": 1.34, "O–S": 1.43}, "neighbours": {"C1, C2, C8, C9, C11, C12, C14, C16 and C17": "1 H at 1.08 to 1.09 Å and 2 C at 1.34 to 1.48 Å (C–C–C 116 to 124°)", "C3": "2 N at 1.31 and 1.42 Å and 1 C at 1.44 Å", "C4 and C6": "3 H at 1.09 Å and 1 C at 1.48 to 1.49 Å", "C5, C7 and C13": "1 N at 1.38 to 1.46 Å and 2 C at 1.39 to 1.41 Å", "C10": "2 C at 1.39 Å (121° apart) and 1 S at 1.74 Å", "C15": "3 C (2 at 1.40 and 1 at 1.49 Å)", "H1, H2, H3, H4, H5, H6, H7, H8, H9, H10, H11, H12, H13, H14 and H15": "1 C at 1.08 to 1.09 Å", "O1 and O2": "1 S at 1.43 Å", "O3 and O4": "1 N at 1.23 Å", "N1": "2 C at 1.39 and 1.42 Å (107° apart) and 1 S at 1.71 Å", "N2": "2 C at 1.31 and 1.38 Å (107° apart)", "N3": "2 O at 1.23 Å (123° apart) and 1 C at 1.46 Å", "S": "2 O at 1.43 Å (120° apart), 1 N at 1.71 Å and 1 C at 1.74 Å"}, "lowest_mixture_of_other_formulas": [{"formula": "C", "share_of_atoms": 0.404}, {"formula": "(NH4)2CO3·H2O", "space_group": "Pnma", "share_of_atoms": 0.354, "formation_energy_eV_per_atom": -0.855, "structure_is_from": "OQMD"}, {"formula": "(NH4)2S", "space_group": "Fm-3m", "share_of_atoms": 0.16, "formation_energy_eV_per_atom": -0.377, "structure_is_from": "OQMD"}, {"formula": "H2O", "space_group": "R-3", "share_of_atoms": 0.05, "formation_energy_eV_per_atom": -1.067, "structure_is_from": "the Materials Project"}, {"formula": "(NH4)2S5", "space_group": "P2_1/c", "share_of_atoms": 0.031, "formation_energy_eV_per_atom": -0.3, "structure_is_from": "the Materials Project"}], "energy_above_that_mixture_meV_per_atom": 319}, "measured": ["Measured at 298 K: a = 7.421 Å, b = 9.629 Å, c = 13.144 Å, α = 68.96°, β = 85.27° and γ = 71.98° (Rashid et al., Acta Crystallographica E, 2006; COD 2211254). The relaxed volume is 9.2% smaller. In the measured cell, the relaxed fractional coordinates put every atom but H within 0.24 Å of its measured place, and every H within 0.71 Å. A measured place of H is often rough, above all where it was found with X-rays, which hardly see H and put it too near the atom that it is bonded to."], "notes_on_the_results": {"notes": ["Its volume ends 9% smaller than in the measured structure from which it began. The calculation leaves out thermal and zero-point expansion.", "The strongest bonds, judged by their lengths, form separate C₁₇H₁₅O₄N₃S groups, and the shortest contact between those is H–H at 1.93 Å. Between atoms other than H it is C–O at 3.04 Å.", "No moments survive from a start with parallel spins.", "The band gap is indirect, from the zone-boundary point k = (0, 0, 0.5) to the zone-boundary point k = (0.5, 0.5, 0). The least direct gap lies at the zone-boundary point k = (0.5, 0.5, 0). Here k is in the reciprocal axes of the conventional cell."]}, "run_times": {"relaxation_and_ground_state": ["The learned potential PET-MAD, first guess at the structure, which DFT may not use (80 atoms): 78 s on 4 vCPUs (AMD EPYC).", "r²SCAN+rVV10 single point, 2 runs (80 atoms, spin-polarised): 23 s (18 k-points) and 28 s (12 k-points) on 16 vCPUs (Intel Xeon).", "r²SCAN+rVV10 relaxation, 7 runs (80 atoms): from 16 s (18 k-points, 2 steps) to 82 s (12 k-points, 19 steps) on 16 vCPUs (Intel Xeon), summing to 6.3 min.", "r²SCAN+rVV10 single point with band energies, 3 runs (80 atoms, 18 k-points): from 20 s (bands at 15 k-points) to 34 s (bands at 45 k-points) on 16 vCPUs (Intel Xeon), summing to 86 s.", "Together these used 2.4 vCPU-hours."]}}